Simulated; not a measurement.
{"formula": "Zn2(BO3)(OH)", "space_group": "P2_1", "property": "lattice thermal conductivity", "of": {"temperature_K": 300}, "method": {"name": "the phonons' Boltzmann equation with three-phonon, four-phonon and isotope scattering, and wave-like tunnelling between branches, on forces from r²SCAN", "program": "The DFT code, and phono3py 4.13, with our own scripts for the force constants, the four-phonon rates and the isotopes' scattering", "known_error": "In our test of r²SCAN near 300 K on 44 crystals that are bonded in three dimensions, it lay typically 13% above single crystals' measured values and 50% above polycrystals', and one in ten was off by a factor of 2. None of those was a metal or a magnet, or held hydrogen. Our first tests had four-phonon rates from the quartic constants alone. With this record's method, on r²SCAN's or r²SCAN+rVV10's forces from the DFT code, 68 crystals' conductivities near 300 K lay a median of 12% above their measured values, and missed them by a factor of 1.3 on average. Most of those have no molecular ion."}, "notes": ["The crystal is taken as perfectly ordered, and any mixing of its elements on one kind of site, as in a solid solution, would usually lower the conductivity, and greatly if their masses differ widely.", "The conductivity is a mean over directions, for the perfect lattice as it is at 0 K, whether or not that survives to this temperature.", "The force constants were fitted to the forces in 142 randomly displaced supercells, with Born charges found by perturbation theory with r²SCAN.", "The strongest bonds set the cubic forces' share, which says little of a loosely held atom.", "The carriers' medians are weighted by the heat that each mode carries, and that of the free path needn't be the product of the other two. These medians follow whichever modes still carry the heat, so more scattering can raise them.", "The carriers' speed along a direction is only its part that way, and the figures that name no direction are of the mean.", "Branches are counted from the lowest at each wavevector.", "The phonons' mesh has 441 wavevectors, and a listed mode's share of the heat is that of all its equivalent wavevectors together. The modes nearest Γ also stand for the longer waves that the mesh misses, so their shares, and those of the lowest frequencies, depend on the mesh.", "Tunnelling between branches is in the conductivity, and is left out of the shares of the heat and of the medians.", "Hydrogen's zero-point motion is large, and its effect on the force constants is left out. In our test, r²SCAN gave LiH 1.5 times its measured conductivity, and NaH 3 times a pressed pellet's.", "An element's sites are numbered in the order in which the structure lists them.", "Wavevectors q are in the reciprocal axes of the conventional cell.", "The remaining notes are on the crystal's structure and ground state.", "The gap in r²SCAN is typically 20 to 30% too narrow, by our tests."], "values": {"conductivity_W_per_m_K": 5.2, "conductivity_by_axis_W_per_m_K": {"a": 4.9, "b": 6.9, "c": 3.2}, "principal_conductivities_W_per_m_K": [2.5, 6.0, 6.9], "isotopically_pure_conductivity_W_per_m_K": 5.2, "conductivity_in_100_nm_grains_W_per_m_K": 3.2, "conductivity_by_axis_within_one_100_nm_grain_W_per_m_K": {"a": 2.9, "b": 4.4, "c": 2.1}, "frequency_below_which_heat_is_carried_in_100_nm_grains_cm-1": {"50%": 54, "90%": 111}, "percent_of_heat_by_the_lowest_three_branches_in_100_nm_grains": 80, "lattice_thermal_diffusivity_mm2_per_s": 2.3, "isochoric_heat_capacity_MJ_per_m3_K": 2.22, "heat_carriers": {"median_free_path_nm": null, "median_speed_km_per_s": 2.7, "median_lifetime_ps": null, "percent_of_heat_capacity_that_carries_half_the_heat": null}, "heat_carriers_along_the_best_direction": {"median_speed_km_per_s": 2.5, "median_lifetime_ps": null, "percent_of_heat_capacity_that_carries_half_the_heat": null}, "heat_carriers_along_the_worst_direction": {"median_speed_km_per_s": 1.2, "median_lifetime_ps": null, "percent_of_heat_capacity_that_carries_half_the_heat": null}, "frequency_below_which_heat_is_carried_cm-1": {"50%": 45, "90%": 93}, "percent_of_heat_by_frequency_cm-1": {"0 to 40": 43, "40 to 60": 29, "60 to 80": 13, "80 to 100": 6, "100 to 120": 3, "120 to 140": 1, "over 140": 4}, "percent_of_heat_by_branch": {"1": 26, "2": 41, "3": 20, "4": 3, "5": 3, "6": 1, "7 to 48": 6}, "modes_that_carry_the_most_heat": [{"branch": 2, "at": "q = (1/7, 1/9, 0)", "equivalent_wavevectors": 4, "frequency_cm-1": 35, "speed_km_per_s": 3.4, "lifetime_ps": null, "percent_of_heat": null}, {"branch": 2, "at": "q = (0, 1/9, 1/7)", "equivalent_wavevectors": 4, "frequency_cm-1": 35, "speed_km_per_s": 3.8, "lifetime_ps": null, "percent_of_heat": null}, {"branch": 2, "at": "q = (0, 0, 1/7)", "equivalent_wavevectors": 2, "frequency_cm-1": 20, "speed_km_per_s": 3.8, "lifetime_ps": null, "percent_of_heat": null}, {"branch": 2, "at": "q = (0, 1/9, 0)", "equivalent_wavevectors": 2, "frequency_cm-1": 29, "speed_km_per_s": 3.8, "lifetime_ps": null, "percent_of_heat": null}, {"branch": 2, "at": "q = (1/7, 0, 0)", "equivalent_wavevectors": 2, "frequency_cm-1": 27, "speed_km_per_s": 3.6, "lifetime_ps": null, "percent_of_heat": null}, {"branch": 2, "at": "q = (1/7, 1/9, −1/7)", "equivalent_wavevectors": 4, "frequency_cm-1": 34, "speed_km_per_s": 3.3, "lifetime_ps": null, "percent_of_heat": null}, {"branch": 1, "at": "q = (1/7, 0, 0)", "equivalent_wavevectors": 2, "frequency_cm-1": 21, "speed_km_per_s": 2.4, "lifetime_ps": null, "percent_of_heat": null}, {"branch": 3, "at": "q = (0, 0, 1/7)", "equivalent_wavevectors": 2, "frequency_cm-1": 28, "speed_km_per_s": 4.7, "lifetime_ps": null, "percent_of_heat": null}], "heat_capacity_weighted_anharmonic_linewidth_percent_of_frequency": 2.5, "cubic_forces_at_classical_thermal_displacements_percent_of_harmonic": 17, "four_phonon_percent_of_heat_carrying_phonons_scattering": 7, "tunnelling_percent_of_conductivity": 4}, "structure": {"cell": {"a": 5.668, "b": 4.922, "c": 6.808, "beta": 98.31}, "sites": [["Zn", "2a", 0.0572, 0, 0.1454], ["Zn", "2a", 0.4273, 0.5171, 0.6277], ["H", "2a", 0.0208, 0.6783, 0.5345], ["B", "2a", 0.3268, 0.5021, 0.2078], ["O", "2a", 0.0822, 0.5174, 0.6089], ["O", "2a", 0.1553, 0.6375, 0.0816], ["O", "2a", 0.3456, 0.2243, 0.1922], ["O", "2a", 0.4719, 0.6376, 0.3549]], "relaxed_in": "r²SCAN", "starting_structure": "a calculated one from the Open Quantum Materials Database"}, "ground_state": {"method": "r²SCAN", "program": "dft", "energy_above_hull_meV_per_atom": 9, "magnetic_order": "none"}, "notes_on_the_results": {"notes": ["The isotopes' scattering is by Tamura's formula, with each atom's density of modes from our own sum over 20,833 wavevectors, in place of phono3py's widths.", "The four-phonon rates are our own sum of the golden rule. Beside the quartic constants, their amplitude has the cubic ones in second order, which cancel much of the quartic term where stiff bonds swing.", "Resonances, which the three-phonon rates already count, are subtracted from the four-phonon ones, and a rate that then falls below zero is set to zero.", "The direction of the lowest principal value lies 26° from c.", "In a piezoelectric crystal single modes' lifetimes are sensitive to the dynamical quadrupoles, which are left out. So the listed modes have no lifetimes or shares of the heat, and only the speed is given for the carriers.", "The conductivity would be 7% higher without four-phonon scattering, and unchanged in the relaxation-time approximation.", "Our own correction for the longest sound waves, which phono3py's mesh samples poorly, gives 16% of the conductivity.", "The grains' walls are taken to scatter every phonon. The conductivity in grains includes 0.21 W/(m K) of tunnelling, which was calculated again with the walls' scattering added to the modes' widths. The values by axis within one grain include tunnelling.", "Tunnelling isn't calculated again for the mean values without four-phonon scattering and with one isotope of each element, but is held at 0.21 W/(m K).", "By the fitted force constants, the lowest optical mode at Γ is 83 cm⁻¹, moving the atoms mostly along a, with 79% of its kinetic energy on Zn (47% on Zn1 and 32% on Zn2) and 20% on O; and the lowest mode of the waves that double the cell, at q = (0, 0, 1/2), is 27 cm⁻¹, with 67% of its kinetic energy on Zn (46% on Zn2 and 21% on Zn1) and 28% on O (10% on O4). Under 40 cm⁻¹ the fit can be off by tens of cm⁻¹, and can hide a weak instability. A mode can be low because its atoms are heavy, so these shares needn't show which atom is held most loosely.", "A separate calculation of its harmonic spectrum, by frozen waves, found no imaginary mode at its own wavevectors."]}, "run_times": {"this_property": ["Drawing of randomly displaced supercells: 3 s on 4 vCPUs (AMD EPYC).", "r²SCAN single point, 98 runs: from 5 s (64 atoms, 6 k-points) to 12 s (80 atoms, 2×2×2 k-mesh) on 16 vCPUs (AMD EPYC), summing to 14 min.", "r²SCAN single point, 48 runs: from 10 s (64 atoms, 4 k-points) to 16 s (48 atoms, 2×2×2 k-mesh) on 4 vCPUs (AMD EPYC), summing to 10 min.", "r²SCAN DFPT permittivity and Born charges with their ground state (16 atoms, 48 k-points, further k-points of its own for the field's response): 39 s on 4 vCPUs (Intel Xeon 6975P-C).", "phono3py and our own script, phonon Boltzmann transport with three-phonon scattering and randomly sampled four-phonon processes, after a fit of force constants to given forces (16 atoms, 441 three-phonon q-points): 31 min on 16 vCPUs (AMD EPYC).", "Together these used 13 vCPU-hours."]}}